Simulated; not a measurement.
{"formula": "AgBiGe2Se6", "space_group": "C2/c", "property": "refractive index and optical absorption", "method": {"name": "r²SCAN+rVV10 by independent particles, moved to HSE06's gap, without excitons, local fields, phonons or spin–orbit coupling", "program": "dft", "known_error": "In our tests on 54 crystals with direct gaps over 1.2 eV, it missed the refractive index measured below the gap by 3% on average, while Abbe numbers were about a quarter too high, and absorption near the edge was often only half the measured."}, "notes": ["If p, d or f levels of Bi form a band edge, spin–orbit coupling mixes them, which can brighten a weak or forbidden transition, though not one that parity forbids, and can shrink the spread between polarisations.", "The onsets share the error of HSE06's gap. In our tests on 56 compounds of Tl, Pb or Bi, HSE06 without spin–orbit coupling missed the measured gap by 0.5 eV on average, and was usually too wide.", "Coordinates of k are in the reciprocal axes of the conventional cell.", "The remaining notes are on the crystal's structure and ground state.", "r²SCAN+rVV10 puts Cu's and Ag's filled d levels too high, so such a compound's gap is typically 0.6 to 1.1 eV too narrow, and can close.", "With spin–orbit coupling a gap in r²SCAN+rVV10 is usually too narrow, so it needn't be nearer the real one than the gap without."], "caution": "Some of these results are doubtful; see the notes after them.", "values": {"refractive_index_at_long_wavelengths": 3.25, "electronic_permittivity": 10.6, "refractive_index_at_589_nm": 3.87, "refractive_index_at_589_nm_by_polarisation": {"along b": 3.7, "at 51° from a": 3.81, "at 35° from c": 4.11}, "birefringence_at_long_wavelengths": 0.245, "birefringence_at_589_nm": 0.402, "abbe_number": null, "onset_of_direct_absorption_at_1_per_μm_eV": 1.53, "onset_above_band_gap_eV": 0.41, "onset_of_direct_absorption_at_10_per_μm_eV": 1.78, "direct_absorption_at_589_nm_per_μm": 17, "efficiency_of_an_ideal_solar_cell_0.5_μm_thick_by_direct_absorption_percent": 21.1}, "structure": {"cell": {"a": 13.317, "b": 12.212, "c": 6.807, "beta": 106.24}, "sites": [["Ag", "4e", 0, 0.2058, 0.25], ["Bi", "4e", 0, 0.6215, 0.25], ["Ge", "8f", 0.1998, 0.0761, 0.7651], ["Se", "8f", 0.1166, 0.4178, 0.1758], ["Se", "8f", 0.1308, 0.0776, 0.0525], ["Se", "8f", 0.1394, 0.2424, 0.596]], "relaxed_in": "r²SCAN+rVV10", "starting_structure": "a calculated one from the Alexandria database"}, "ground_state": {"method": "r²SCAN+rVV10", "program": "dft", "energy_above_hull_meV_per_atom": 61, "magnetic_order": "none"}, "notes_on_the_results": {"notes": ["Every transition is moved up by 0.39 eV, which makes the least direct gap 1.49 eV, as in HSE06. The band gap in HSE06 is 1.11 eV, and without phonons nothing is absorbed between the two.", "The transition across r²SCAN+rVV10's least direct gap, at the zone-boundary point k = (1, 0, 0), is forbidden or nearly so: its Kane energy 2|p|²/m is under 0.01 eV. The first transition at that point whose mean Kane energy is 1 eV or more lies 1.02 eV higher.", "Some polarisation reaches 1 per μm at 1.51 eV, and at 1.68 eV all of them do, a spread of 0.17 eV. The first polarisation lies along b and the last at 5° from c, 90° apart.", "Up to 8 eV, the mean ε₂, smoothed by 0.1 eV, has a peak of 13 at 3.4 eV.", "Light of 589 nm lies above the direct gap, so the index there is the real part of a complex one, which we haven't tested and which can change fast with the wavelength. The mean index rises by 0.0358 from 656 to 486 nm, for an Abbe number of 80.1, which doesn't count, since the crystal absorbs at or near those wavelengths.", "Sunlight (AM1.5G) offers 43.9 mA/cm² above the band gap of 1.11 eV, of which a film 500 nm thick on a mirror, with no reflection at its front, absorbs 28.3 by direct transitions. With only the radiative loss of a perfect absorber with that gap, a film's efficiency would be 21.1%. With so indirect a gap a real film also absorbs with a phonon's help, as silicon does, and could be far more efficient.", "Spin–orbit coupling, which is left out, narrows the least direct gap by 0.23 eV, and may move the onsets by as much.", "The remaining notes are on the crystal's structure and ground state.", "The ground state's band edges weren't searched for again with spin–orbit coupling, so its gap with that may be too wide."]}, "run_times": {"this_property": ["HSE06 single point with band energies (20 atoms, 36 k-points, bands at 5 k-points): 1.9 min on 32 vCPUs (Intel Xeon).", "HSE06 single point (20 atoms, 36 k-points): 84 s on 32 vCPUs (Intel Xeon).", "r²SCAN+rVV10 single point with independent-particle optics (20 atoms, 75 k-points, 254 bands, k·p interpolation between the k-points): 2.2 min on 16 vCPUs (Intel Xeon).", "r²SCAN+rVV10 single point with independent-particle optics (20 atoms, 75 k-points, 1 k-point for the optics, 31 empty bands): 28 s on 16 vCPUs (AMD EPYC).", "Together these used 2.5 vCPU-hours."]}}